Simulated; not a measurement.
{"formula": "Sc5HfGa3", "space_group": "P6_3/mcm", "property": "a calculation that gave no result", "of": {"calculation": "magnetocrystalline anisotropy", "settings": {"functional": "r2SCAN", "self-consistent": false}}, "method": {"name": "magnetocrystalline anisotropy, for the crystal as relaxed in r²SCAN", "program": "dft"}, "caution": "The crystal's structure or ground state is in some doubt; see the notes after the results.", "structure": {"cell": {"a": 8.302, "c": 6.065}, "sites": [["Sc", "4d", "1/3", "2/3", 0], ["Sc", "6g", 0.3321, 0, 0.25], ["Hf", "2b", 0, 0, 0], ["Ga", "6g", 0.6676, 0, 0.25]], "relaxed_in": "r²SCAN", "starting_structure": "a calculated one from the Alexandria database"}, "ground_state": {"method": "r²SCAN", "program": "dft", "energy_above_hull_meV_per_atom": 37, "magnetic_order": "ferromagnetic", "kind_of_order_is_decided_in_this_method": false}, "notes_on_the_results": {"notes": ["The anisotropy is not settled, since the spins' response to spin–orbit coupling could not be solved.", "The remaining notes are on the crystal's structure and ground state.", "The magnetic order is undecided, since the lowest states are too close to rank with confidence. DFT often gives a metal weak moments that the real one lacks, so this one's may not be real."]}, "run_times": {"this_calculation": ["r²SCAN single point with force-theorem magnetic anisotropy, stopped by an error (18 atoms, 150 k-points, spin-polarised): 56 s on 16 vCPUs (AMD EPYC)."]}}